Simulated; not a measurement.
{"formula": "Sr4Sn4O11", "space_group": "Pm", "property": "effective masses", "method": {"name": "r²SCAN without spin–orbit coupling or phonons, as the bare bands' conductivity masses, averaged over each edge's carriers at 300 K", "program": "The DFT code and BoltzTraP2 26.3.1"}, "notes": ["A carrier's mass is the harmonic mean over directions.", "The distance to the next band is the least at one k-point, among the states within 0.1 eV of the edge.", "Coordinates of k are in the reciprocal axes of the conventional cell.", "The remaining notes are on the crystal's structure and ground state.", "The gap of an oxide of Zn, Cd, In or tetravalent Sn in r²SCAN is often half the real one."], "caution": "Some of these results are doubtful; see the notes after them.", "values": {"electron_mass_mₑ": 0.36, "electron_masses_by_direction_mₑ": {"along b": 0.21, "at 6° from c": 0.49, "at 6° from the normal to the bc plane": 0.61}, "electron_density_of_states_mass_mₑ": 0.39, "effective_density_of_conduction_states_at_300_K_per_cm3": 6.1e+18, "conduction_bottom_at": "zone-boundary point k = (0, 0.5, 0)", "distance_to_the_next_conduction_band_eV": 2.77, "hole_mass_mₑ": 1.2, "hole_masses_by_direction_mₑ": {"at 15° from c": 0.79, "at 15° from the normal to the bc plane": 0.91, "along b": 5.7}, "hole_density_of_states_mass_mₑ": 1.4, "effective_density_of_valence_states_at_300_K_per_cm3": 4e+19, "valence_top_at": "zone-boundary point k = (0.5, 0.5, −0.5)", "distance_to_the_next_valence_band_eV": 2.11}, "structure": {"cell": {"a": 5.796, "b": 7.876, "c": 5.824, "beta": 90.27}, "sites": [["Sr", "1a", 0, 0, 0], ["Sr", "1a", 0.4947, 0, 0.5038], ["Sr", "1b", 0.5007, 0.5, 0.5618], ["Sr", "1b", 0.9846, 0.5, 0.0569], ["Sn", "2c", 0.4938, 0.2506, 0.0311], ["Sn", "2c", 0.997, 0.26, 0.5311], ["O", "1a", 0.5684, 0, 0.0539], ["O", "1a", 0.9301, 0, 0.5417], ["O", "1b", 0.4169, 0.5, 0.0055], ["O", "2c", 0.2144, 0.2208, 0.2479], ["O", "2c", 0.2789, 0.213, 0.7504], ["O", "2c", 0.7117, 0.2925, 0.3091], ["O", "2c", 0.772, 0.2866, 0.8119]], "relaxed_in": "r²SCAN", "starting_structure": "a calculated one from the Open Quantum Materials Database"}, "ground_state": {"method": "r²SCAN", "program": "dft", "energy_above_hull_meV_per_atom": 84, "magnetic_order": "none"}, "notes_on_the_results": {"notes": ["The gap of these bands, 0.30 eV, is well under HSE06's with spin–orbit coupling, 0.63, so a light band's mass is probably too light."], "on_the_method": {"known_error": "These bands' gap is far from HSE06's, which our tests don't cover, and a light band's mass can then be off by a factor of two or more."}}, "run_times": {"this_property": ["r²SCAN single point with band energies, 6 runs (19 atoms, 96 k-points): from 21 s (bands at 65 k-points) to 52 s (bands at 320 k-points) on 16 vCPUs (AMD EPYC), summing to 3.4 min.", "BoltzTraP2, band interpolation and Boltzmann transport (19 atoms, 2 bands, 734 irreducible k-points): 25 s on 4 vCPUs (Intel Xeon).", "Together these used 56 vCPU-minutes."]}}